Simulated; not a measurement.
{"formula": "SrMg2I6", "space_group": "C2/m", "property": "effective masses", "method": {"name": "r²SCAN+rVV10 without spin–orbit coupling or phonons, as the bare bands' conductivity masses, averaged over each edge's carriers at 300 K", "program": "The DFT code and BoltzTraP2 26.3.1", "known_error": "In our tests against HSE06 with spin–orbit coupling, r²SCAN's mean masses were 8% off for the electrons of 12 semiconductors and 13% off for the holes of nine, which were mostly too light."}, "notes": ["A carrier's mass is the harmonic mean over directions.", "The distance to the next band is the least at one k-point, among the states within 0.1 eV of the edge.", "Spin–orbit coupling on its heavy atoms can change the masses markedly.", "The remaining notes are on the crystal's structure and ground state.", "The gap of a halide in r²SCAN+rVV10 is typically 25 to 35% too narrow, by our tests.", "With spin–orbit coupling a gap in r²SCAN+rVV10 is usually too narrow, so it needn't be nearer the real one than the gap without."], "values": {"electron_mass_mₑ": 0.63, "electron_masses_by_direction_mₑ": {"along b": 0.37, "at 4° from the normal to the ab plane": 0.62, "at 4° from a": 2.1}, "electron_mass_within_layers_mₑ": 0.54, "electron_density_of_states_mass_mₑ": 0.71, "effective_density_of_conduction_states_at_300_K_per_cm3": 1.5e+19, "conduction_bottom_at": "Γ", "distance_to_the_next_conduction_band_eV": 0.17, "hole_mass_mₑ": 1.2, "hole_masses_by_direction_mₑ": {"at 15° from [10−1]": 0.54, "along b": 2.6, "at 24° from [101]": 4.2}, "hole_mass_within_layers_mₑ": 3.2, "hole_density_of_states_mass_mₑ": 2.1, "effective_density_of_valence_states_at_300_K_per_cm3": 7.5e+19, "valence_top_at": "Γ", "distance_to_the_next_valence_band_eV": 0.0}, "structure": {"cell": {"a": 18.396, "b": 4.317, "c": 8.849, "beta": 101.6}, "sites": [["Sr", "2a", 0, 0, 0], ["Mg", "4i", 0.3294, 0, 0.6575], ["I", "4i", 0.1794, 0, 0.1167], ["I", "4i", 0.168, 0, 0.5711], ["I", "4i", 0.4924, 0, 0.7264]], "relaxed_in": "r²SCAN+rVV10", "starting_structure": "a calculated one from the Alexandria database"}, "ground_state": {"method": "r²SCAN+rVV10", "program": "dft", "energy_above_hull_meV_per_atom": 31, "magnetic_order": "none"}, "run_times": {"this_property": ["r²SCAN+rVV10 single point with band energies, 6 runs (9 atoms, 36 k-points): from 4 s (bands at 50 k-points) to 20 s (bands at 257 k-points) on 16 vCPUs, summing to 82 s.", "BoltzTraP2, band interpolation and Boltzmann transport (9 atoms, 8 bands, 716 irreducible k-points): 24 s on 4 vCPUs (Intel Xeon).", "Together these used 23 vCPU-minutes."]}}